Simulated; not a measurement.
{"formula": "Al2GeTe4", "space_group": "I-4", "property": "effective masses", "method": {"name": "r²SCAN+rVV10 without spin–orbit coupling or phonons, as the bare bands' conductivity masses, averaged over each edge's carriers at 300 K", "program": "The DFT code and BoltzTraP2 26.3.1", "known_error": "In our tests against HSE06 with spin–orbit coupling, r²SCAN's mean masses were 8% off for the electrons of 12 semiconductors and 13% off for the holes of nine, which were mostly too light."}, "notes": ["A carrier's mass is the harmonic mean over directions.", "The distance to the next band is the least at one k-point, among the states within 0.1 eV of the edge.", "Coordinates of k are in the reciprocal axes of the conventional cell.", "The remaining notes are on the crystal's structure and ground state.", "Without spin–orbit coupling, a narrow gap in r²SCAN+rVV10 of a compound of Sb, Te, Hg or Tl can be too wide as well as too narrow."], "values": {"electron_mass_mₑ": 0.68, "electron_masses_by_direction_mₑ": {"in the ab plane": 0.48, "along c": 3.8}, "electron_density_of_states_mass_mₑ": 1.0, "effective_density_of_conduction_states_at_300_K_per_cm3": 2.6e+19, "conduction_bottom_at": "zone-boundary point k = (0, 0, 1)", "distance_to_the_next_conduction_band_eV": 0.45, "hole_mass_mₑ": 0.5, "hole_masses_by_direction_mₑ": {"in the ab plane": 0.36, "along c": 2.3}, "hole_density_of_states_mass_mₑ": 1.6, "effective_density_of_valence_states_at_300_K_per_cm3": 5.2e+19, "valence_top_at": "zone-boundary point k = (0.5, 0, 0.5)", "distance_to_the_next_valence_band_eV": 1.4}, "structure": {"cell": {"a": 6.385, "c": 11.414}, "sites": [["Al", "2a", 0, 0, 0], ["Al", "2c", 0, 0.5, 0.25], ["Ge", "2b", 0, 0, 0.5], ["Te", "8g", 0.2257, 0.2365, 0.8604]], "relaxed_in": "r²SCAN+rVV10", "starting_structure": "a calculated one from the Open Quantum Materials Database"}, "ground_state": {"method": "r²SCAN+rVV10", "program": "dft", "energy_above_hull_meV_per_atom": 98, "magnetic_order": "none"}, "run_times": {"this_property": ["r²SCAN+rVV10 single point with band energies (7 atoms, 5×5×5 k-mesh, bands at 39 k-points): 14 s on 4 vCPUs (AMD EPYC).", "r²SCAN+rVV10 single point with band energies, 5 runs (7 atoms, 5×5×5 k-mesh): from 8 s (bands at 261 k-points) to 18 s (bands at 320 k-points) on 16 vCPUs (AMD EPYC), summing to 66 s.", "BoltzTraP2, band interpolation and Boltzmann transport (7 atoms, 2 bands, 786 irreducible k-points): 21 s on 4 vCPUs (Intel Xeon).", "Together these used 20 vCPU-minutes."]}}